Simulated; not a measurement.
{"fragment": "AlH3(N(CH3)3)", "formula": "AlC3H12N", "face": "Ni₂Al₃(10-11)", "about": "Part of a network of reactions for the thermal atomic layer deposition of Ni2Al3 on itself. The slab was cut from the crystal at rev-vdW-DF2's lattice (a = 4.023, c = 4.895 Å), and is 8.5 Å thick, with its lowest 56% of atoms held and Al outermost. In rev-vdW-DF2 it had the lowest surface energy of 27 endings of 9 low-index faces that aren't polar, each in its smallest cell, at chemical potentials midway between those of the film's equilibria with its two neighbouring solids. In rev-vdW-DF2's tests of this slab with Cl, CO and an adatom, a finer k-mesh than the energies' moved an energy of adsorption by up to 0.01 eV (0.9%), a wider cell (where the site was the same) by 0.01 eV (0.9%), and more held layers by 0.04 eV (2.9%), where the percentages are of those energies' mean size.", "method": "Plane-wave PAW DFT. rev-vdW-DF2 made the structures and vibrations, from starts that learned potentials proposed, and r²SCAN+rVV10, optB88-vdW and RPBE are single points on those structures. optB88-vdW is close kin to rev-vdW-DF2, so their agreement shows little, and RPBE has no dispersion, so it binds large fragments too weakly. A star marks what is adsorbed. Each fragment is alone in its cell on a clean face, where a film that grows is crowded and rough. Energies are electronic, with no zero-point energy unless they say so. The slab is Al60Ni30, with its lowest 50 atoms held, in a cell of 1.21 nm² by 27.5 Å, with a dipole correction. Its k-mesh is 2×2 shifted for structures and 3×3 for energies, which are extrapolated from a Gaussian smearing of 0.2 eV. Each energy had a search for lower electronic states. rev-vdW-DF2's also tested for a magnet, and the other methods have spin only where it found one. Free molecules and solids were relaxed in rev-vdW-DF2 too, in cells and meshes of their own, and each method has one cutoff for them and the slab. Atoms count as bonded within 1.22 times the sum of their covalent radii plus 0.1 Å, and hollows of different stacking aren't told apart. Wavenumbers are with the slab held still, so by the reduced mass the stretch of a bond to one of its atoms is too low, by up to about half where that atom is much the lighter.", "search": "The learned potential PET-MAD relaxed 112 starts, which were made by bringing the free molecule down onto the face, and as that could put its centre on the slab, 72 more that were docked. It then tried 96 changes to the lowest. Another learned potential relaxed 144 more starts. DFT relaxed 5 of the proposed structures.", "known_errors": ["Against 9 binding energies of H, O and small molecules on Ru, Rh and Ir, derived from measurements, the mean absolute error was 0.33 eV (29% of the mean size) in rev-vdW-DF2, 0.49 (43%) in r²SCAN+rVV10, 0.33 (29%) in optB88-vdW and 0.29 (25%) in RPBE. In rev-vdW-DF2, all of them were too strong. RPBE's error is mostly that of NH₃ and two alkanes, which it binds too weakly or not at all. In rev-vdW-DF2, 7 differences between them of over 0.2 eV (0.61 on average) were 25% off, and 100% had the right sign. So rev-vdW-DF2 missed our pass mark (0.2 eV and 25%, with differences under 50% off and 85% right in sign). Trends between faces are barely tested. No measured case had a halogen, a precursor or a large ligand, or was on Mo or a compound.", "In all 26 whole reactions that were checked against tabulated enthalpies (of metal halides, carbonyls and RuO₄), all four methods put the way from the gaseous precursor to the film too far uphill, by a mean 1.6 to 1.9 eV a molecule (47% to 57% of the mean size). Their spread doesn't show this error, and how it's shared among the steps is unknown.", "A random 75 early fragments were searched again, about three times as hard and from another seed. In rev-vdW-DF2 that found a state over 0.1 eV lower (3% of a mean formation energy) in 6 of them, by at most 0.8 eV. The larger ones among them had had about 50 to 65 starts on PET-MAD, where later ones have 112."], "adsorption_energy_eV": {"reaction": "AlH3(N(CH3)3)(g) → AlH3(N(CH3)3)*", "rev-vdW-DF2": -2.08, "r²SCAN+rVV10": -2.41, "optB88-vdW": -2.03, "RPBE": -1.3, "range": "1.11 eV, 57% of their mean size (0.38 eV without RPBE)", "signs": "agree"}, "formation_energy_eV": {"reaction": "Al(solid) + 3 CH4(g) + NH3(g) → AlH3(N(CH3)3)* + 1.5 H2(g)", "rev-vdW-DF2": 0.53, "r²SCAN+rVV10": 0.52, "optB88-vdW": 0.36, "RPBE": 2.07, "range": "1.71 eV, 197% of their mean size (0.17 eV without RPBE)", "signs": "agree"}, "desorption": {"about": "Whole, by detailed balance with an ideal gas, assuming that every collision sticks with no barrier, on 15 sites a nm². It may react sooner. The adsorbate's atoms vibrate harmonically on a rigid slab, with imaginary modes and those under 50 cm⁻¹ raised to that, which understates the entropy of what is loosely bound.", "°C": [200, 300, 400], "rev-vdW-DF2_zero_point_change_on_adsorbing_eV": 0.08, "free_energy_of_adsorption_at_10_Pa_eV": {"rev-vdW-DF2": [-0.67, -0.39, -0.11], "r²SCAN+rVV10": [-1.0, -0.72, -0.45], "optB88-vdW": [-0.62, -0.34, -0.06], "RPBE": [0.11, 0.39, 0.67]}, "log10_rate_constant_per_s": {"rev-vdW-DF2": [-3.2, 0.5, 3.0], "r²SCAN+rVV10": [-6.8, -2.5, 0.5], "optB88-vdW": [-2.7, 0.9, 3.4], "RPBE": [5.1, 7.3, 8.8], "range": [11.9, 9.8, 8.3], "range_without_RPBE": [4.1, 3.4, 2.9]}}, "in_rev-vdW-DF2": {"bonded": "Al to 4 Al and 1 Ni; H to 1 Al (×3)", "bonds_to_the_slab_Å": {"Al1–Al(s)": [2.64, 2.64, 2.66, 2.76], "Al1–Ni(s)": [2.75], "H15–Al(s)": [1.78], "H16–Al(s)": [1.74], "H17–Al(s)": [1.74]}, "own_bonds_Å": {"Al1–N6": 2.08, "C2–N6": 1.49, "N6–C7": 1.49, "N6–C11": 1.48, "Al1–H15": 1.73, "Al1–H16": 1.8, "Al1–H17": 1.8}, "bader_charge_e": -0.78, "bader_charges_e": {"Al1": 1.79, "C2": 0.28, "N6": -1.12, "C7": 0.28, "C11": 0.29}, "work_function_eV": {"clean": 3.87, "with_it": 2.63}, "d_band_centre_of_the_bonded_atoms_when_clean_eV": -2.26, "largest_move_of_a_slab_atom_Å": 0.15, "wavenumbers_cm-1": "38 54 63 117 166 197 241 248 291 299 301 332 412 415 494 551 669 753 797 977 982 1034 1081 1081 1099 1119 1186 1213 1224 1226 1287 1346 1387 1389 1419 1421 1431 1432 1432 1446 1454 1461 2924 2925 2931 3003 3005 3009 3040 3044 3045", "poses_and_their_eV_above_it_on_the_structures_mesh": [["Al to 4 Al and 1 Ni; H to 1 Al (×3)", 0.0], ["Al to 4 Al; H to 1 Al (×3)", 0.24]], "structure_Å": "Al1 0.00 0.00 1.63; C2 -1.73 -0.54 3.94; H3 -2.21 -1.28 3.28; H4 -1.88 -0.83 5.00; H5 -2.20 0.43 3.76; N6 -0.28 -0.48 3.64; C7 0.33 -1.80 3.94; H8 -0.11 -2.55 3.27; H9 0.15 -2.06 4.99; H10 1.41 -1.75 3.75; C11 0.36 0.58 4.46; H12 1.43 0.62 4.22; H13 -0.10 1.55 4.23; H14 0.23 0.35 5.53; H15 0.89 1.48 1.73; H16 1.59 -0.83 1.71; H17 -1.48 1.01 1.71; Ni(s) 0.03 0.05 -1.13; Al(s) -1.09 -1.83 0.03; Al(s) 1.69 -1.27 0.04; Al(s) -1.92 0.88 0.04; Al(s) 1.16 1.94 0.03"}, "run_times": ["a search for a fragment's poses with the learned potential PET-MAD (107 atoms): 1,107 s on 16 vCPUs (Intel Xeon).", "relaxations with a learned potential, and not DFT (107 atoms): 29 s on one shared H100.", "rev-vdW-DF2 relaxation of a slab, 6 runs (90 to 107 atoms): 31 to 387 s each on 16 vCPUs (AMD EPYC, Intel Xeon).", "rev-vdW-DF2 single point on a slab, with a search for lower electronic states, 3 runs (90 to 107 atoms): 22 to 747 s each on 16 vCPUs (AMD EPYC, Intel Xeon).", "r²SCAN+rVV10 single point on a slab, with a search for lower electronic states, 2 runs (90 to 107 atoms): 209 to 304 s each on 16 vCPUs (Intel Xeon).", "optB88-vdW single point on a slab, with a search for lower electronic states, 2 runs (90 to 107 atoms): 103 to 123 s each on 16 vCPUs (Intel Xeon).", "RPBE single point on a slab, with a search for lower electronic states, 2 runs (90 to 107 atoms): 78 to 205 s each on 16 vCPUs (Intel Xeon).", "rev-vdW-DF2 force constants of an adsorbate by finite differences in the DFT code, 3 runs (107 atoms): 408 to 1,068 s each on 16 vCPUs (AMD EPYC, Intel Xeon)."]}